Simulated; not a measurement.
{"formula": "LaMg2Zn2Sn2", "space_group": "R-3m", "property": "orbital make-up of the electronic states", "method": {"name": "r²SCAN, with Löwdin's projections of the states", "program": "our DFT code", "known_error": "In our tests on 61 crystals, our DFT code and VASP agreed within 0.05 eV on a centre and 1 point on a share nine times in ten, but another choice of orbitals often changes a share by 10 to 60% of itself, and typically moves a centre by 0.1 eV, or by 0.3 for an early metal's d and 0.7 for a metal's p."}, "notes": ["Our DFT code projects the states on free atoms' orbitals, made orthogonal by Löwdin's method, and our own script averages over energy, so counts and shares are approximate.", "A shell's centre is the mean energy of the middle 80% of its filled states, over all its element's atoms, and its marks are the means around their 10% and 90% points. Its count includes its share of the bonds, so a formally empty shell has one too.", "In our tests against measurement (in arXiv:1505.05245 and arXiv:2007.11150), r²SCAN put the d states of Zn and Cd 1.6 to 3.2 eV too high.", "Energies are from the Fermi level, and states are counted down to −12 eV, or −17 for La 5d, Zn 3d, Sn 5s and Sn 5p. A shell may have gaps between its marks, so its centre is a mean and needn't be a level. Weight in a distant band can pull a mark far out, and the centre too.", "Densities of states are of both spins, and are converged to about 5%, except beside narrow peaks and in dips. Those at the Fermi level are averaged over about 0.1 eV, so beside a steep edge they take in its tail.", "The d shell of La is wide enough to take in part of the neighbours' states, so its weight in the filled states and at the Fermi level can be too high.", "The f shell of La is empty in the free atom, so its count is mixed in from other states, and its weight in the filled states and at the Fermi level depends much on the projection.", "These states are calculated without spin–orbit coupling, which would split Sn 5p."], "caution": "Some of these results are doubtful; see the notes after them.", "structure": {"cell": {"a": 4.704, "c": 25.069}, "sites": [["La", "3a", 0, 0, 0], ["Mg", "6c", 0, 0, 0.1381], ["Zn", "6c", 0, 0, 0.447], ["Sn", "6c", 0, 0, 0.2553]], "relaxed_in": "r²SCAN", "starting_structure": "a calculated one from the Alexandria database"}, "values": {"filled_shells": {"La 5d": {"electrons_per_atom": 2.4, "centre_eV": -2.39, "lower_mark_eV": -6.8, "upper_mark_eV": -0.5}, "La 4f": {"electrons_per_atom": 0.2, "centre_eV": -1.64, "lower_mark_eV": -4.5, "upper_mark_eV": -0.2}, "Zn 3d": {"electrons_per_atom": 10.0, "centre_eV": -8.14, "lower_mark_eV": -8.4, "upper_mark_eV": -7.8}, "Sn 5s": {"electrons_per_atom": 1.6, "centre_eV": -8.11, "lower_mark_eV": -9.6, "upper_mark_eV": -4.5}, "Sn 5p": {"electrons_per_atom": 3.7, "centre_eV": -3.11, "lower_mark_eV": -5.9, "upper_mark_eV": -1.4}}, "states_at_the_fermi_level_per_eV_per_atom": 0.26, "mean_states_per_eV_per_atom_in_ranges_from_the_fermi_level": {"−1.5 to 0 eV": 0.27, "−0.3 to 0 eV": 0.2, "0 to 0.3 eV": 0.38, "0 to 1.5 eV": 1.16}, "shares_at_the_fermi_level_percent": {"La 5d": 36, "Sn 5p": 13, "La 4f": 7, "Sn 5s": 2, "Zn 3d": 1, "the rest": 41}, "states_at_the_fermi_level_per_eV_per_atom_of_its_element": {"La 5d": 0.66, "La 4f": 0.14, "Zn 3d": 0.005, "Sn 5s": 0.02, "Sn 5p": 0.11}}, "ground_state": {"method": "r²SCAN", "program": "our DFT code", "energy_above_hull_meV_per_atom": 119, "magnetic_order": "none"}, "notes_on_the_results": {"notes": ["Within 1.5 eV of the Fermi level the density of states, per eV and atom and averaged over about 0.1 eV, is highest (4.36) at the upper end of that range. Within 1.5 eV of the Fermi level it is lowest (0.18) at −0.60 eV.", "The rest of the states lies in shells that aren't named, such as most elements' outer s, or in no orbital, as between the atoms. At the Fermi level it is so large that the named shells are a poor description. Most metals' empty p shells aren't projected on, so their neighbours' counts and shares take in part of that weight."]}, "run_times": {"this_property": ["Our DFT code, r²SCAN single point with density of states (7 atoms, 9×9×9 k-mesh, 16×16×16 k-mesh for the density of states): 28 s on 16 vCPUs (Intel Xeon)."]}}